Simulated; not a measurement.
{"formula": "Ag2SiTe3", "space_group": "Imm2", "property": "plasma frequency and Fermi velocity", "method": {"name": "r²SCAN+rVV10", "program": "The DFT code and BoltzTraP2 26.3.1", "known_error": "In our tests on 28 metals, its plasma frequencies missed the measured ones by 13% in the median and were mostly too high, most of all in the magnets Fe and FeSn, at 1.7 and 2.6 times the measured."}, "notes": ["BoltzTraP2 interpolated the bands from 10430 irreducible k-points. The sums over the Fermi surface are at 300 K, without spin–orbit coupling. The plasma frequency is Drude's, unscreened. All electrons are taken to have one mean free path λ, which isn't calculated. Correlations that make electrons heavier are left out.", "The remaining notes are on the crystal's structure and ground state.", "r²SCAN+rVV10 puts Cu's and Ag's filled d levels too high, so such a compound's gap is typically 0.6 to 1.1 eV too narrow, and can close."], "caution": "Some of these results are doubtful; see the notes after them.", "values": {"plasma_frequency_eV": 0.99, "rms_fermi_velocity_1e5_m_per_s": 3.14, "resistivity_times_mean_free_path_1e-16_ohm_m2": 173, "lowest_plasma_frequency_eV": 0.6, "highest_plasma_frequency_eV": 1.45, "resistivity_times_mean_free_path_along_best_axis_1e-16_ohm_m2": 89.1, "resistivity_times_mean_free_path_along_worst_axis_1e-16_ohm_m2": 398}, "structure": {"cell": {"a": 4.319, "b": 13.006, "c": 6.396}, "sites": [["Ag", "4d", 0, 0.3395, 0], ["Si", "2a", 0, 0, 0.0283], ["Te", "2b", 0, 0.5, 0.2849], ["Te", "4d", 0, 0.1613, 0.2361]], "relaxed_in": "r²SCAN+rVV10", "starting_structure": "a calculated one, made by putting other elements into a structure from the Materials Project or the Crystallography Open Database and relaxing it with the learned potential PET-OMat"}, "ground_state": {"method": "r²SCAN+rVV10", "program": "dft", "energy_above_hull_meV_per_atom": 40, "magnetic_order": "none"}, "notes_on_the_results": {"notes": ["The plasma frequency is 1.45 eV along a, 0.69 along c and 0.60 along b, with a root mean square of 0.99. On their own k-mesh, these sums have 0.11 states per eV and atom at the Fermi level.", "The resistivity times λ is 89.1 × 10⁻¹⁶ Ω m² along a, 277 along c and 398 along b, with a harmonic mean of 173.", "These figures aren't quite converged: between the two densest k-meshes that were used, the lowest, the middle and the highest plasma frequency differ by 0.01, 0.01 and 0.07 eV, and their root mean square by 4%.", "In this method it has few carriers, whose number rests on a slight overlap of the bands, so these figures are only rough.", "The remaining notes are on the crystal's structure and ground state.", "Another structure of this formula, one built by analogy with a form of Ag₂SiS₃, in space group P2_1/c, lies 25 meV per atom below the crystal."]}, "run_times": {"this_property": ["r²SCAN+rVV10 single point with band energies (6 atoms, 243 k-points, bands at 77 k-points): 22 s on 4 vCPUs (AMD EPYC).", "r²SCAN+rVV10 single point with band energies, 16 runs (6 atoms, 243 k-points): from 9 s (bands at 320 k-points) to 40 s (bands at 1,887 k-points) on 16 vCPUs (AMD EPYC), summing to 6.7 min.", "BoltzTraP2, band interpolation and Boltzmann transport, 4 runs (6 atoms, 3 bands): from 2 s (192 irreducible k-points) to 8 s (1,331 irreducible k-points) on 4 vCPUs, summing to 17 s.", "BoltzTraP2, band interpolation and Boltzmann transport, 2 runs (6 atoms, 3 bands): 49 s (3,775 irreducible k-points) and 8.6 min (10,430 irreducible k-points) on 32 vCPUs (Intel Xeon).", "Together these used 6.8 vCPU-hours."]}}